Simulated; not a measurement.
{"formula": "LaGaTe2", "space_group": "R-3m", "property": "band gap", "method": {"name": "HSE06, without phonons or spin–orbit coupling, but for the values that name the coupling", "program": "dft", "known_error": "In our tests on 27 semiconductors to which it gave under 1 eV, HSE06 missed the measured gap by 0.2 eV on average."}, "notes": ["The change that spin–orbit coupling makes to the gap is from HSE06 made self-consistent with it.", "In our tests on 16 gaps under 4 eV, HSE06 with the coupling was 0.2 eV narrower than measured on average, and it can be 1 eV narrower in an ionic crystal.", "Coordinates of k are in the reciprocal axes of the conventional cell."], "values": {"band_gap_eV": 0.71, "gap_type": "indirect", "valence_top_at": "zone-boundary point k = (0, 0, 1.5)", "conduction_bottom_at": "zone-boundary point k = (0, 0.5, 1)", "least_direct_gap_eV": 1.8, "least_direct_gap_at": "zone-boundary point k = (0, 0, 1.5)", "band_gap_with_spin_orbit_eV": 0.65, "least_direct_gap_with_spin_orbit_eV": 1.68}, "structure": {"cell": {"a": 4.549, "c": 22.694}, "sites": [["La", "3a", 0, 0, 0], ["Ga", "3b", 0, 0, 0.5], ["Te", "6c", 0, 0, 0.2507]], "relaxed_in": "r²SCAN+rVV10", "starting_structure": "a calculated one from the Alexandria database"}, "ground_state": {"method": "r²SCAN+rVV10", "program": "dft", "energy_above_hull_meV_per_atom": 156, "band_gap_eV": 0.58, "band_gap_with_spin_orbit_eV": 0.54, "magnetic_order": "none"}, "notes_on_the_results": {"notes": ["The remaining notes are on the crystal's structure and ground state.", "Another structure of this formula, one from Alexandria in space group P2_1/m, lies 132 meV per atom below the crystal."]}, "run_times": {"this_property": ["HSE06 single point with band energies (4 atoms, 108 k-points, bands at 2 k-points): 12 s on 16 vCPUs (AMD EPYC).", "HSE06 single point (4 atoms, 32 k-points): 6 s on 16 vCPUs (AMD EPYC).", "HSE06+SOC single point (4 atoms, 32 k-points): 26 s on 16 vCPUs (AMD EPYC).", "Together these used 12 vCPU-minutes."]}}